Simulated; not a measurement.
{"formula": "TlZnScF6", "space_group": "Imma", "property": "band gap", "method": {"name": "HSE06, without phonons or spin–orbit coupling, but for the values that name the coupling", "program": "dft", "known_error": "In our tests on ten halides of Tl or Pb, HSE06 without spin–orbit coupling missed the measured gap by 0.3 eV on average, either way."}, "notes": ["The change that spin–orbit coupling makes to the gap is from HSE06 made self-consistent with it.", "In our tests on five halides of Tl or Pb, HSE06's gap with the coupling was 0.4 to 1.0 eV narrower than the measured one.", "Coordinates of k are in the reciprocal axes of the conventional cell."], "structure": {"cell": {"a": 7.338, "b": 7.644, "c": 10.749}, "sites": [["Tl", "4e", 0, 0.25, 0.5505], ["Zn", "4c", 0.25, 0.25, 0.25], ["Sc", "4a", 0, 0, 0], ["F", "4e", 0, 0.25, 0.3154], ["F", "4e", 0, 0.25, 0.9345], ["F", "16j", 0.2008, 0.0636, 0.1181]], "relaxed_in": "r²SCAN", "starting_structure": "a calculated one from the Alexandria database"}, "values": {"band_gap_eV": 6.04, "gap_type": "direct", "valence_top_at": "zone-boundary point k = (0, 0, 1)", "conduction_bottom_at": "zone-boundary point k = (0, 0, 1)", "least_direct_gap_eV": 6.04, "band_gap_with_spin_orbit_eV": 5.76, "least_direct_gap_with_spin_orbit_eV": 5.76}, "ground_state": {"method": "r²SCAN", "program": "dft", "energy_above_hull_meV_per_atom": 27, "band_gap_eV": 4.48, "band_gap_with_spin_orbit_eV": 4.18, "magnetic_order": "none"}, "run_times": {"this_property": ["HSE06 single point with band energies (18 atoms, 16 k-points, bands at 3 k-points): 22 s on 16 vCPUs (Intel Xeon).", "HSE06 single point (18 atoms, 16 k-points): 12 s on 16 vCPUs (Intel Xeon).", "HSE06+SOC single point (18 atoms, 16 k-points): 75 s on 16 vCPUs (Intel Xeon).", "Together these used 29 vCPU-minutes."]}}